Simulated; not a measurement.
{"formula": "Ir2CrGa", "space_group": "I4/mmm", "property": "magnetic ground state among collinear orders", "method": {"name": "r²SCAN", "program": "dft", "known_error": "On metals of V to Ni other than oxides and halides in our tests, it told rightly whether a magnet has a net moment or is an antiferromagnet in 82 of 96, made strong magnets' net moments 14% too large on average, and gave moments to 13 of 22 that have no magnetic order. Its competing phases and elements may have used any of our builds. Put on one zero, their energies agreed within 0.13 meV per atom in nine of ten, but about one magnetic run in fifty ended in another state."}, "notes": ["The moments are spins alone, and a site's is that within a sphere whose radius is about 0.4 of its atom's shortest bond.", "The values with spin–orbit coupling rest on a further run, with no atom moved and the spins started along c. All the others leave it out.", "Plain r²SCAN's moments in the antiferromagnetic metals that we tested were about right where the measured ones are large, but 1 to 2 μB too high where those are about 2 μB or less. Plain r²SCAN also gives moments, small or large, to many metals that have no magnetic order."], "caution": "Some of these results are doubtful; see the notes after them.", "structure": {"cell": {"a": 4.017, "c": 6.809}, "sites": [["Ir", "4d", 0, 0.5, 0.25], ["Cr", "2a", 0, 0, 0], ["Ga", "2b", 0, 0, 0.5]], "relaxed_in": "r²SCAN", "starting_structure": "a calculated one from the Alexandria database"}, "values": {"magnetic_order": "antiferromagnetic", "kind_of_order_is_decided_in_this_method": true, "net_moment_μB_per_formula_unit": 0.0, "site_moments_μB": {"Cr": [2.45, -2.45]}, "with_spin_orbit": {"sizes_of_spin_moments_μB": {"Cr": 2.47}}, "without_it_on_the_same_k_points": {"sizes_of_spin_moments_μB": {"Cr": 2.46}}, "list_of_orders": [{"order": "the ground state's order (spins opposed in all of the Cr–Cr pairs at 4.02 Å, half at 4.43 Å and all at 6.81 Å)", "energy_meV_per_magnetic_atom": -31}, {"order": "spins opposed in half of the Cr–Cr pairs at 4.02 Å, half at 4.43 Å and all at 6.81 Å", "energy_meV_per_magnetic_atom": -27}, {"order": "spins opposed in none of the Cr–Cr pairs at 4.02 Å, half at 4.43 Å and all at 6.81 Å", "energy_meV_per_magnetic_atom": -27}, {"order": "spins opposed in half of the Cr–Cr pairs at 4.02 Å, half at 4.43 Å and none at 6.81 Å", "energy_meV_per_magnetic_atom": -21}, {"order": "parallel spins", "energy_meV_per_magnetic_atom": 0}]}, "ground_state": {"method": "r²SCAN", "program": "dft", "energy_above_hull_meV_per_atom": 0}, "notes_on_the_results": {"notes": ["By their coarse meshes of k-points, the list's energies can be several meV off.", "Spins are opposed in all of the Cr–Cr pairs at 4.02 Å and in half at 4.43 Å. The spins form (111) layers 1.3 Å apart, two up and two down.", "This is the lowest state found from eight collinear starts. The list's distances and energies, per Cr, are from rougher runs with fewer k-points, on the structure relaxed from parallel spins. With the full k-points, and relaxed only where that promised a gain, this state lies 33 meV per Cr below parallel spins. Relaxing this order promised next to no gain, so its structure is the one to which the parallel start relaxed. The list leaves out further states, from −13.3 up."]}}